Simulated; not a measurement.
{"series": "Ions by the loss of Cl from MCl2(OSiMe3), in the gas", "what_changes": "the central atom, M", "about": "These values are gathered from the members' own records, and the series may have further members that aren't given here. A pair of members is compared in the methods that have both. The methods disagree on it if two put it in opposite orders, each by more than any stated margin, and it's otherwise too close to tell if one is within that margin. Signs are counted likewise. A percentage is null where the mean size is within the margin. Agreement between methods doesn't show that they're right.", "quantities": [{"quantity": "the threshold at 0 K of dissociative attachment, with the electron on what is lost, in eV", "methods_and_checks": ["A threshold is the least energy that an electron has to bring for the parts at rest, with no barrier or resonance calculated, and a negative one means that the step gives out energy. Single points in PySCF, in a triple-zeta basis with diffuse functions (quadruple zeta for CCSD(T)), on ωB97X-D3(BJ) structures, with a shared spin–orbit shift and, unless the value is vertical, zero-point energy. A member may never have been made. Each ion has the lowest form that any start reached. Other isomers weren't searched for, and may lie lower. Thresholds of attachment aren't checked against measurements."], "members": [{"member": "e⁻ + ScCl2(OSiMe3) → ScCl(OSiMe3) + Cl⁻", "ωB97M-V": 1.66, "PBE0-D3(BJ)": 1.69, "r²SCAN-D4": 1.73, "B2GP-PLYP-D3(BJ)": 1.77, "CCSD(T)": 1.81}, {"member": "e⁻ + YCl2(OSiMe3) → YCl(OSiMe3) + Cl⁻", "ωB97M-V": 1.78, "PBE0-D3(BJ)": 1.69, "r²SCAN-D4": 1.71, "B2GP-PLYP-D3(BJ)": 1.72, "CCSD(T)": 1.78}, {"member": "e⁻ + LaCl2(OSiMe3) → LaCl(OSiMe3) + Cl⁻", "ωB97M-V": 1.79, "PBE0-D3(BJ)": 1.68, "r²SCAN-D4": 1.66, "B2GP-PLYP-D3(BJ)": 1.71, "CCSD(T)": 1.72}, {"member": "e⁻ + BCl2(OSiMe3) → BCl(OSiMe3) + Cl⁻", "ωB97M-V": 1.66, "PBE0-D3(BJ)": 1.56, "r²SCAN-D4": 1.45, "B2GP-PLYP-D3(BJ)": 1.57, "CCSD(T)": 1.61}, {"member": "e⁻ + AlCl2(OSiMe3) → AlCl(OSiMe3) + Cl⁻", "ωB97M-V": 1.53, "PBE0-D3(BJ)": 1.38, "r²SCAN-D4": 1.38, "B2GP-PLYP-D3(BJ)": 1.46, "CCSD(T)": 1.53}, {"member": "e⁻ + GaCl2(OSiMe3) → GaCl(OSiMe3) + Cl⁻", "ωB97M-V": 0.64, "PBE0-D3(BJ)": 0.65, "r²SCAN-D4": 0.62, "B2GP-PLYP-D3(BJ)": 0.7}, {"member": "e⁻ + InCl2(OSiMe3) → InCl(OSiMe3) + Cl⁻", "ωB97M-V": 0.2, "PBE0-D3(BJ)": 0.17, "r²SCAN-D4": 0.12, "B2GP-PLYP-D3(BJ)": 0.18}, {"member": "e⁻ + SiCl2(OSiMe3) → SiCl(OSiMe3) + Cl⁻", "ωB97M-V": -0.94, "PBE0-D3(BJ)": -0.57, "r²SCAN-D4": -0.47, "B2GP-PLYP-D3(BJ)": -0.72, "CCSD(T)": -0.79}, {"member": "e⁻ + PCl2(OSiMe3) → PCl(OSiMe3) + Cl⁻", "ωB97M-V": 0.0, "PBE0-D3(BJ)": -0.03, "r²SCAN-D4": -0.08, "B2GP-PLYP-D3(BJ)": -0.07, "CCSD(T)": -0.04}, {"member": "e⁻ + SbCl2(OSiMe3) → SbCl(OSiMe3) + Cl⁻", "ωB97M-V": -0.06, "PBE0-D3(BJ)": 0.01, "r²SCAN-D4": -0.02, "B2GP-PLYP-D3(BJ)": -0.01, "CCSD(T)": 0.01}], "agreement": {"margin": 0.05, "all methods": {"on_each_member's_sign": {"agree": 8, "disagree": 0, "too_close_to_tell": 2}, "on_each_pair's_order": {"agree": 40, "disagree": 2, "too_close_to_tell": 3}}, "PBE0-D3(BJ) against ωB97M-V": {"on_each_member's_sign": {"agree": 8, "disagree": 0, "too_close_to_tell": 2}, "on_each_pair's_order": {"agree": 40, "disagree": 0, "too_close_to_tell": 5}, "mean_difference": -0.003, "mean_absolute_difference_as_percent_of_the_mean_size": 9.6, "mean_absolute_difference_in_changes_between_members_as_percent_of_their_mean_size": 13.5}, "r²SCAN-D4 against ωB97M-V": {"on_each_member's_sign": {"agree": 8, "disagree": 0, "too_close_to_tell": 2}, "on_each_pair's_order": {"agree": 40, "disagree": 2, "too_close_to_tell": 3}, "mean_difference": -0.016, "mean_absolute_difference_as_percent_of_the_mean_size": 12.9, "mean_absolute_difference_in_changes_between_members_as_percent_of_their_mean_size": 17.1}, "B2GP-PLYP-D3(BJ) against ωB97M-V": {"on_each_member's_sign": {"agree": 8, "disagree": 0, "too_close_to_tell": 2}, "on_each_pair's_order": {"agree": 40, "disagree": 2, "too_close_to_tell": 3}, "mean_difference": 0.005, "mean_absolute_difference_as_percent_of_the_mean_size": 8.1, "mean_absolute_difference_in_changes_between_members_as_percent_of_their_mean_size": 10.1}, "CCSD(T) against ωB97M-V": {"on_each_member's_sign": {"agree": 6, "disagree": 0, "too_close_to_tell": 2}, "on_each_pair's_order": {"agree": 23, "disagree": 1, "too_close_to_tell": 4}, "mean_difference": 0.0263, "mean_absolute_difference_as_percent_of_the_mean_size": 5.6, "mean_absolute_difference_in_changes_between_members_as_percent_of_their_mean_size": 8.6}}}, {"quantity": "the threshold at 0 K of dissociative ionisation, in eV", "methods_and_checks": ["A threshold is the least energy that an electron has to bring for the parts at rest, with no barrier or resonance calculated, and a negative one means that the step gives out energy. Single points in PySCF, in a triple-zeta basis with diffuse functions (quadruple zeta for CCSD(T)), on ωB97X-D3(BJ) structures, with a shared spin–orbit shift and, unless the value is vertical, zero-point energy. A member may never have been made. Each ion has the lowest form that any start reached. Other isomers weren't searched for, and may lie lower. The check that follows covers only the members that are marked as within it. On 16 measured thresholds of dissociative ionisation (of halomethanes, three hydrides and three carbonyls), ωB97M-V is off by a mean of 0.25 eV (2.1%), which passes the limit of 3% that was set beforehand, as do its trends."], "members": [{"member": "e⁻ + ScCl2(OSiMe3) → ScCl(OSiMe3)⁺ (rearranged) + Cl + 2 e⁻", "note": "ScCl(OSiMe3)⁺ has 1 new Sc–Si contact at a bonding distance (2.70 Å) and 1 new Sc–C contact at a bonding distance (2.34 Å). So this value isn't comparable with an intact ion's.", "ωB97M-V": 11.33, "PBE0-D3(BJ)": 11.22, "r²SCAN-D4": 11.23, "B2GP-PLYP-D3(BJ)": 11.34, "CCSD(T)": 11.37}, {"member": "e⁻ + BCl2(OSiMe3) → BCl(OSiMe3)⁺ + Cl + 2 e⁻", "ωB97M-V": 11.01, "PBE0-D3(BJ)": 11.05, "r²SCAN-D4": 11.07, "B2GP-PLYP-D3(BJ)": 10.94, "CCSD(T)": 11.06}, {"member": "e⁻ + AlCl2(OSiMe3) → AlCl(OSiMe3)⁺ (rearranged) + Cl + 2 e⁻", "note": "AlCl(OSiMe3)⁺ has 1 new Al–C contact at a bonding distance (2.04 Å) and 1 new Al–Si contact at a bonding distance (2.47 Å). So this value isn't comparable with an intact ion's.", "ωB97M-V": 11.73, "PBE0-D3(BJ)": 11.64, "r²SCAN-D4": 11.72, "B2GP-PLYP-D3(BJ)": 11.78, "CCSD(T)": 11.87}, {"member": "e⁻ + GaCl2(OSiMe3) → GaCl(OSiMe3)⁺ (rearranged) + Cl + 2 e⁻", "note": "GaCl(OSiMe3)⁺ has 1 stretched or broken Si–C bond (4.68 Å), 1 new Ga–C contact at a bonding distance (1.91 Å) and 1 new Cl–Si contact at a bonding distance (2.26 Å). So this value isn't comparable with an intact ion's.", "ωB97M-V": 10.21, "PBE0-D3(BJ)": 10.18, "r²SCAN-D4": 10.25, "B2GP-PLYP-D3(BJ)": 10.21}, {"member": "e⁻ + InCl2(OSiMe3) → InCl(OSiMe3)⁺ + Cl + 2 e⁻", "ωB97M-V": 11.22, "PBE0-D3(BJ)": 11.13, "r²SCAN-D4": 11.18, "B2GP-PLYP-D3(BJ)": 11.18}, {"member": "e⁻ + SiCl2(OSiMe3) → SiCl(OSiMe3)⁺ + Cl + 2 e⁻", "ωB97M-V": 11.4, "PBE0-D3(BJ)": 11.49, "r²SCAN-D4": 11.51, "B2GP-PLYP-D3(BJ)": 11.4, "CCSD(T)": 11.5}, {"member": "e⁻ + PCl2(OSiMe3) → PCl(OSiMe3)⁺ + Cl + 2 e⁻", "ωB97M-V": 10.57, "PBE0-D3(BJ)": 10.66, "r²SCAN-D4": 10.67, "B2GP-PLYP-D3(BJ)": 10.52, "CCSD(T)": 10.59}, {"member": "e⁻ + SbCl2(OSiMe3) → SbCl(OSiMe3)⁺ + Cl + 2 e⁻", "ωB97M-V": 10.97, "PBE0-D3(BJ)": 10.94, "r²SCAN-D4": 10.96, "B2GP-PLYP-D3(BJ)": 10.87, "CCSD(T)": 10.94}], "agreement": {"margin": 0.05, "all methods": {"on_each_member's_sign": {"agree": 8, "disagree": 0}, "on_each_pair's_order": {"agree": 26, "disagree": 0, "too_close_to_tell": 2}}, "PBE0-D3(BJ) against ωB97M-V": {"on_each_member's_sign": {"agree": 8, "disagree": 0}, "on_each_pair's_order": {"agree": 27, "disagree": 0, "too_close_to_tell": 1}, "mean_difference": -0.0163, "mean_absolute_difference_as_percent_of_the_mean_size": 0.6, "mean_absolute_difference_in_changes_between_members_as_percent_of_their_mean_size": 16.7}, "r²SCAN-D4 against ωB97M-V": {"on_each_member's_sign": {"agree": 8, "disagree": 0}, "on_each_pair's_order": {"agree": 26, "disagree": 0, "too_close_to_tell": 2}, "mean_difference": 0.0187, "mean_absolute_difference_as_percent_of_the_mean_size": 0.5, "mean_absolute_difference_in_changes_between_members_as_percent_of_their_mean_size": 15.1}, "B2GP-PLYP-D3(BJ) against ωB97M-V": {"on_each_member's_sign": {"agree": 8, "disagree": 0}, "on_each_pair's_order": {"agree": 27, "disagree": 0, "too_close_to_tell": 1}, "mean_difference": -0.025, "mean_absolute_difference_as_percent_of_the_mean_size": 0.4, "mean_absolute_difference_in_changes_between_members_as_percent_of_their_mean_size": 10.2}, "CCSD(T) against ωB97M-V": {"on_each_member's_sign": {"agree": 6, "disagree": 0}, "on_each_pair's_order": {"agree": 14, "disagree": 0, "too_close_to_tell": 1}, "mean_difference": 0.0533, "mean_absolute_difference_as_percent_of_the_mean_size": 0.6, "mean_absolute_difference_in_changes_between_members_as_percent_of_their_mean_size": 14.8}}}, {"quantity": "the threshold at 0 K of dissociative attachment, with the electron on what remains, in eV", "methods_and_checks": ["A threshold is the least energy that an electron has to bring for the parts at rest, with no barrier or resonance calculated, and a negative one means that the step gives out energy. Single points in PySCF, in a triple-zeta basis with diffuse functions (quadruple zeta for CCSD(T)), on ωB97X-D3(BJ) structures, with a shared spin–orbit shift and, unless the value is vertical, zero-point energy. A member may never have been made. Each ion has the lowest form that any start reached. Other isomers weren't searched for, and may lie lower. Thresholds of attachment aren't checked against measurements."], "members": [{"member": "e⁻ + ScCl2(OSiMe3) → ScCl(OSiMe3)⁻ + Cl", "note": "In the reference determinant of CCSD(T), ScCl(OSiMe3)⁻ is a mixture of spins (⟨S²⟩ is 0.46, against 0.00 for a pure singlet), which makes CCSD(T) less sure.", "ωB97M-V": 4.07, "PBE0-D3(BJ)": 4.22, "r²SCAN-D4": 4.21, "B2GP-PLYP-D3(BJ)": 4.15, "CCSD(T)": 4.04}, {"member": "e⁻ + BCl2(OSiMe3) → BCl(OSiMe3)⁻ (as loosely held pieces) + Cl", "note": "BCl(OSiMe3)⁻ has 1 stretched or broken B–Cl bond (5.68 Å). Without the long bond, its pieces are C3H9BOSi (Hirshfeld charge -0.23) and Cl (Hirshfeld charge -0.77). So this value isn't comparable with an intact ion's.", "ωB97M-V": 3.87, "PBE0-D3(BJ)": 4.13, "r²SCAN-D4": 4.14, "B2GP-PLYP-D3(BJ)": 3.93, "CCSD(T)": 3.8}, {"member": "e⁻ + AlCl2(OSiMe3) → AlCl(OSiMe3)⁻ + Cl", "ωB97M-V": 2.95, "PBE0-D3(BJ)": 2.96, "r²SCAN-D4": 3.12, "B2GP-PLYP-D3(BJ)": 3.01, "CCSD(T)": 2.94}, {"member": "e⁻ + GaCl2(OSiMe3) → GaCl(OSiMe3)⁻ + Cl", "ωB97M-V": 1.27, "PBE0-D3(BJ)": 1.39, "r²SCAN-D4": 1.41, "B2GP-PLYP-D3(BJ)": 1.37}, {"member": "e⁻ + InCl2(OSiMe3) → InCl(OSiMe3)⁻ + Cl", "ωB97M-V": 0.54, "PBE0-D3(BJ)": 0.57, "r²SCAN-D4": 0.57, "B2GP-PLYP-D3(BJ)": 0.44}, {"member": "e⁻ + SiCl2(OSiMe3) → SiCl(OSiMe3)⁻ + Cl", "ωB97M-V": 2.22, "PBE0-D3(BJ)": 2.32, "r²SCAN-D4": 2.41, "B2GP-PLYP-D3(BJ)": 2.29, "CCSD(T)": 2.2}, {"member": "e⁻ + PCl2(OSiMe3) → PCl(OSiMe3)⁻ + Cl", "ωB97M-V": 2.55, "PBE0-D3(BJ)": 2.62, "r²SCAN-D4": 2.63, "B2GP-PLYP-D3(BJ)": 2.52, "CCSD(T)": 2.42}, {"member": "e⁻ + SbCl2(OSiMe3) → SbCl(OSiMe3)⁻ + Cl", "ωB97M-V": 1.96, "PBE0-D3(BJ)": 2.07, "r²SCAN-D4": 2.12, "B2GP-PLYP-D3(BJ)": 2.01, "CCSD(T)": 1.95}], "agreement": {"margin": 0.05, "all methods": {"on_each_member's_sign": {"agree": 8, "disagree": 0}, "on_each_pair's_order": {"agree": 28, "disagree": 0}}, "PBE0-D3(BJ) against ωB97M-V": {"on_each_member's_sign": {"agree": 8, "disagree": 0}, "on_each_pair's_order": {"agree": 28, "disagree": 0}, "mean_difference": 0.106, "mean_absolute_difference_as_percent_of_the_mean_size": 4.4, "mean_absolute_difference_in_changes_between_members_as_percent_of_their_mean_size": 6.1}, "r²SCAN-D4 against ωB97M-V": {"on_each_member's_sign": {"agree": 8, "disagree": 0}, "on_each_pair's_order": {"agree": 28, "disagree": 0}, "mean_difference": 0.147, "mean_absolute_difference_as_percent_of_the_mean_size": 6.1, "mean_absolute_difference_in_changes_between_members_as_percent_of_their_mean_size": 5.7}, "B2GP-PLYP-D3(BJ) against ωB97M-V": {"on_each_member's_sign": {"agree": 8, "disagree": 0}, "on_each_pair's_order": {"agree": 28, "disagree": 0}, "mean_difference": 0.0362, "mean_absolute_difference_as_percent_of_the_mean_size": 2.8, "mean_absolute_difference_in_changes_between_members_as_percent_of_their_mean_size": 4.9}, "CCSD(T) against ωB97M-V": {"on_each_member's_sign": {"agree": 6, "disagree": 0}, "on_each_pair's_order": {"agree": 15, "disagree": 0}, "mean_difference": -0.045, "mean_absolute_difference_as_percent_of_the_mean_size": 1.5, "mean_absolute_difference_in_changes_between_members_as_percent_of_their_mean_size": 5.0}}}]}